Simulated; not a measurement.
{"formula": "Zn2Ta2O7", "space_group": "C2/m", "property": "effective masses", "method": {"name": "r²SCAN without spin–orbit coupling or phonons, as the bare bands' conductivity masses, averaged over each edge's carriers at 300 K", "program": "The DFT code and BoltzTraP2 26.3.1", "known_error": "We have no test on bands as narrow as its holes', whose masses depend strongly on the functional, and whose real carriers often hop as small polarons, while in our tests the electrons' masses of 12 semiconductors were 8% off HSE06's."}, "notes": ["A carrier's mass is the harmonic mean over directions.", "The distance to the next band is the least at one k-point, among the states within 0.1 eV of the edge.", "Coordinates of k are in the reciprocal axes of the conventional cell.", "The remaining notes are on the crystal's structure and ground state.", "In a wide-gap oxide of Ti, V, Nb, Ta, Mo or W, the gap in r²SCAN is typically 0 to 15% below the measured edge of absorption, by our tests."], "caution": "The crystal's structure or ground state is in some doubt; see the notes after the results.", "structure": {"cell": {"a": 6.729, "b": 8.5, "c": 5.33, "beta": 104.14}, "sites": [["Zn", "4g", 0, 0.3145, 0], ["Ta", "4i", 0.2495, 0, 0.3977], ["O", "2c", 0, 0, 0.5], ["O", "4i", 0.4523, 0, 0.7273], ["O", "8j", 0.2127, 0.1817, 0.2075]], "relaxed_in": "r²SCAN", "starting_structure": "a calculated one from the Alexandria database"}, "values": {"electron_mass_mₑ": 1.3, "electron_masses_by_direction_mₑ": {"at 32° from the normal to the ab plane": 0.89, "at 32° from a": 1.2, "along b": 3.3}, "electron_density_of_states_mass_mₑ": 1.5, "effective_density_of_conduction_states_at_300_K_per_cm3": 4.5e+19, "conduction_bottom_at": "zone-boundary point k = (0, 1, 0)", "distance_to_the_next_conduction_band_eV": 0.9, "hole_mass_mₑ": 3.4, "hole_masses_by_direction_mₑ": {"along b": 2.3, "at 11° from a": 3.1, "at 11° from the normal to the ab plane": 7.3}, "hole_density_of_states_mass_mₑ": 5.4, "effective_density_of_valence_states_at_300_K_per_cm3": 3.2e+20, "valence_top_at": "near k = (0.1, 0, −0.34)", "distance_to_the_next_valence_band_eV": 0.18}, "ground_state": {"method": "r²SCAN", "program": "dft", "energy_above_hull_meV_per_atom": 101, "magnetic_order": "none"}, "notes_on_the_results": {"notes": ["The remaining notes are on the crystal's structure and ground state.", "Another structure of this formula, one built by analogy with a form of Zn₂V₂O₇, in space group C2/c, lies 24 meV per atom below the crystal."]}, "run_times": {"this_property": ["r²SCAN single point with band energies, 2 runs (11 atoms, 75 k-points): 6 s (bands at 1 k-point) and 9 s (bands at 109 k-points) on 4 vCPUs (AMD EPYC).", "r²SCAN single point with band energies, 4 runs (11 atoms, 75 k-points): from 6 s (bands at 291 k-points) to 8 s (bands at 320 k-points) on 16 vCPUs (AMD EPYC), summing to 28 s.", "BoltzTraP2, band interpolation and Boltzmann transport (11 atoms, 4 bands, 536 irreducible k-points): 11 s on 4 vCPUs (AMD EPYC).", "Together these used 9.2 vCPU-minutes."]}}